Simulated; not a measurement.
{"formula": "Cd2RhF8", "space_group": "C2/m", "property": "Bader charges", "method": {"name": "r²SCAN, with Bader's analysis of the density", "program": "our DFT code", "known_error": "In our tests on over 100 crystals, our DFT code's and VASP's mean charges of an element differed by 0.01 e in the median, and by about 0.3 e at most, in perchlorates, where our DFT code's match a calculation with all the electrons."}, "notes": ["Sites are numbered by element in the order of the structure's list, and are given only where an element's atoms differ by 0.05 e or more.", "A Bader charge is not an oxidation state: in a salt it's usually smaller, and in an alloy it also counts how the atoms share the space.", "Our own script averages the atoms' charges, and gives any maximum of the density on a bond between two like atoms of a non-metal or metalloid to those atoms.", "The remaining notes are on the crystal's structure and ground state.", "r²SCAN can choose the wrong magnetic order, or give one to a crystal that really has none."], "caution": "The crystal's structure or ground state is in some doubt; see the notes after the results.", "structure": {"cell": {"a": 9.403, "b": 7.197, "c": 4.488, "beta": 109.19}, "sites": [["Cd", "4i", 0.3441, 0, 0.6417], ["Rh", "2a", 0, 0, 0], ["F", "4i", 0.1226, 0, 0.7444], ["F", "4i", 0.4077, 0, 0.1929], ["F", "8j", 0.1372, 0.1819, 0.2601]], "relaxed_in": "r²SCAN", "starting_structure": "a calculated one from the Alexandria database"}, "values": {"mean_charges_e": {"Cd": 1.56, "Rh": 2.05, "F": -0.65}, "charges_of_unlike_sites_e": {"F1": -0.58, "F2": -0.75, "F3": -0.63}, "mean_basin_volumes_Å3": {"Cd": 13.5, "Rh": 10.4, "F": 13.2}}, "ground_state": {"method": "r²SCAN", "program": "our DFT code", "energy_above_hull_meV_per_atom": 9, "magnetic_order": "ferromagnetic", "kind_of_order_is_decided_in_this_method": false}, "notes_on_the_results": {"notes": ["The remaining notes are on the crystal's structure and ground state.", "The magnetic order is undecided, since the lowest states are too close to rank with confidence.", "A distortion to a lower symmetry strains the crystal by up to 1.2% and shifts atoms by up to 0.06 Å, which is averaged out in the structure that is given.", "Without a U, the gap in r²SCAN of a compound with moments on an open d shell can be several times too narrow.", "The ground state leaves out spin–orbit coupling, which is strong on Rh, and can change or remove the moments, and with them the order and any gap."]}, "run_times": {"this_property": ["Our DFT code, r²SCAN single point with Bader charges (22 atoms, 160 k-points, spin-polarised): 91 s on 16 vCPUs (Intel Xeon)."]}}